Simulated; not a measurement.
{"formula": "TiO2", "space_group": "I4_1/amd", "property": "a dopant's or impurity's charge states, levels and formation energy", "of": {"defect": "interstitial Na"}, "series": ["Guests between the atoms in TiO2 (I4_1/amd)", "Na between the atoms in different crystals"], "results": {"r²SCAN": {"method": {"name": "r²SCAN supercell at one k-point, searched from several starting structures in PBEsol, corrected for its size, and set against HSE06's band edges, with the energies of the states that are stable or nearly so from a larger supercell of 144 atoms", "program": "VASP 6.6.1 for the supercells and the alignment of the band edges, and our DFT code for the host's permittivities, gap in HSE06 and competing phases, with our own scripts for the search, the relaxations and the size correction", "known_error": "As it's run here, against 10 measured levels of interstitials (all in Si or Ge), this method was 0.08 eV off on average, or 7% of the gap (18% at worst), where guessing mid-gap is 27% off. Any that it didn't find in the gap (2) count as at its edge. That passed our mark. The tests of the method as it's run here weren't blind: the calculation, and our rules for which values count, were refined after results on those cases had been seen, though nothing was fitted to them. Formation energies were checked only for 8 interstitial 3d metals in Si, and were 0.43 eV (16%) from measured ones on average, and mostly too low.", "formation_energies": "They are VASP's, all shifted by under 0.01 eV, which is our DFT code's difference from it on single points at a charge of +1, each with its own elements. That is because VASP's PAW files here are lighter."}, "values": {"host_band_gap_in_HSE06_eV": 3.63, "stable_charges": [1, 0], "transition_levels": [{"charges": "+1/0", "rests_on": "a hydrogen-like model with r²SCAN's band mass", "above_valence_band_eV": 3.63, "below_conduction_band_eV": 0.0, "kind": "shallow donor"}], "formation_energy_with_fermi_level_at_valence_band_top_eV": {"+1": -1.97, "0": 1.66}, "formation_energy_with_fermi_level_in_mid_gap_eV": -0.15, "growth_for_these_energies": {"favours_the_defect": "most", "chemical_potentials_from_elements_at_0_K_eV": {"Na": -1.44}, "in_equilibrium_with": ["solid NaTi₄O₈ (structure by analogy)"]}}, "bader_charges": {"method": "Bader's partition of r²SCAN's density in our DFT code, on VASP's structures and spins, in units of e. They are usually much smaller than formal charges.", "by_the_cell's_charge": {"+1": {"guest": 0.84, "nearest_neighbours": [{"element": "O", "count": 5, "mean_charge": -1.24, "in_the_perfect_crystal": -1.19}]}}}, "second_code": {"method": "Our DFT code repeated the stable states in r²SCAN as single points on VASP's structures and spins, with its own PAW files and its own energies of the elements. It then searched each for a lower electronic state, with the spin free and the atoms held. The structures, the band edges, any change in a larger supercell and any hydrogen-like estimate are taken from the first calculation, so those aren't checked.", "formation_energy_from_the_elements_in_mid_gap": {"VASP_eV": -1.6, "dft_eV": -1.59, "difference_as_percent": 0.1}, "search_by_charge": {"+1": "It found no state more than 0.05 eV lower."}}}, "HSE06": {"method": {"name": "HSE06 supercell at one k-point, with the atoms relaxed from where r²SCAN left them after a search in PBEsol, and corrected for its size, with r²SCAN's changes of energy in a larger supercell of 144 atoms", "program": "Our DFT code, after the semilocal runs in VASP 6.6.1, with our own scripts for the search, the relaxations and the size correction", "known_error": "As it's run here, against 9 measured levels of interstitials (all in Si or Ge), this method was 0.13 eV off on average, or 12% of the gap (28% at worst), where guessing mid-gap is 26% off. Any that it didn't find in the gap (2) count as at its edge. That missed our pass mark, since it lacked over a fifth of the levels. It gave no value for 1 more. The tests of the method as it's run here weren't blind: the calculation, and our rules for which values count, were refined after results on those cases had been seen, though nothing was fitted to them."}, "values": {"host_band_gap_eV": 3.67, "stable_charges": [1, 0], "transition_levels": [{"charges": "+1/0", "rests_on": "a hydrogen-like model with r²SCAN's band mass", "above_valence_band_eV": 3.67, "below_conduction_band_eV": 0.0, "kind": "shallow donor"}]}}, "DD-RSH-CAM": {"method": {"name": "DD-RSH-CAM supercell at one k-point, with the atoms relaxed from where r²SCAN left them after a search in PBEsol, and corrected for its size, with r²SCAN's changes of energy in a larger supercell of 144 atoms", "program": "Our DFT code, after the semilocal runs in VASP 6.6.1, with our own scripts for the search, the relaxations and the size correction", "known_error": "As it's run here, against 9 measured levels of interstitials (all in Si or Ge), this method was 0.23 eV off on average, or 20% of the gap (54% at worst), and mostly too high, where guessing mid-gap is 26% off. Any that it didn't find in the gap (2) count as at its edge. That missed our pass mark, since it lacked over a fifth of the levels. It gave no value for 1 more. The tests of the method as it's run here weren't blind: the calculation, and our rules for which values count, were refined after results on those cases had been seen, though nothing was fitted to them."}, "values": {"host_band_gap_eV": 4.66, "stable_charges": [1, 0], "transition_levels": [{"charges": "+1/0", "rests_on": "a hydrogen-like model with r²SCAN's band mass", "above_valence_band_eV": 4.66, "below_conduction_band_eV": 0.0, "kind": "shallow donor"}]}}}, "agreement": "The functionals r²SCAN, HSE06 and DD-RSH-CAM agree that this defect can turn positive (a donor level), and that it is stable at a charge of +1 and 0. A level counts here however deep it is, and needn't dope the crystal. The one level that can be compared is (+1/0): r²SCAN, HSE06 and DD-RSH-CAM make it shallow by the same hydrogen-like model, and differ by under 1% of the gap. These results aren't independent: the hybrids start from r²SCAN's structures and spins, or from each other's, and try no other charge, and r²SCAN takes HSE06's band edges.", "formation_energy_from_the_elements_in_mid_gap": {"about": "The guest comes from its element at 0 K, and any atom that it replaces returns to its own, so no compound limits their chemical potentials. The Fermi level is in the middle of HSE06's gap, and each method has its own lowest charge there. The elements have r²SCAN's structures and magnetic orders in each method, but for weak moments and moves worth under 0.05 eV, and any change that r²SCAN found in a larger supercell is added in each. Unless it's noted otherwise, the r²SCAN and rev-vdW-DF2 values are VASP's, shifted by our DFT code's difference from it on single points in r²SCAN. The HSE06 value comes from the same code and supercells as its levels, with no dispersion forces. The rev-vdW-DF2 value comes from single points in VASP on r²SCAN's structures and spins, at each charge within 0.5 eV of the lowest in r²SCAN. HSE06's and rev-vdW-DF2's formation energies haven't been checked against measurements.", "r²SCAN": {"program": "VASP, shifted towards our DFT code", "charge": 1, "energy_eV": -1.59}, "HSE06": {"program": "our DFT code", "charge": 1, "energy_eV": -1.5, "by_charge_with_fermi_level_at_valence_band_top_eV": {"+1": -3.33}}, "rev-vdW-DF2": {"program": "VASP, shifted towards our DFT code", "charge": 1, "energy_eV": -1.35}, "agreement": {"on_the_sign": "they agree", "spread_eV": 0.24, "spread_as_percent_of_the_mean_size": 16}}, "explaining_quantities": {"about": "These are for the first supercell, and the charges that came out stable, except those whose energy is only an estimate. Each functional relaxes from the last one's structure, and stops once it's predicted to gain under 8 meV more (16 in r²SCAN, after its first step), so distances may be a few hundredths of an Å off its own minimum, or still the last one's. One k-point can split bonds that should be equal, by as much as 6% for a soft centre in a narrow gap, and so a splitting of that size doesn't show a real distortion. A guest's move off its site may be false too. Orbitals are Kohn–Sham ones at the supercell's one k-point, which misses the band edges, and count from that functional's own valence-band top with no correction for the cell's charge, so they aren't transition levels. The nearest atoms needn't all be bonded.", "host_band_edges_on_r²SCAN's_structure_with_the_mean_potentials_aligned": {"r²SCAN": {"valence_band_top_eV": 0.0, "conduction_band_bottom_eV": 2.51}, "HSE06": {"valence_band_top_eV": -0.63, "conduction_band_bottom_eV": 3.0}}, "host_static_permittivity_in_r²SCAN_principal_values": [27.2, 58.1, 58.1], "r²SCAN": {"moments_and_shares": "within VASP's atomic spheres", "by_charge": {"+1": {"no_atom_moved_in_this_functional": true, "nearest_atoms_Å": {"O": [2.07, 2.07, 2.11, 2.11, 2.21]}, "largest_move_of_a_host_atom_Å": 0.17, "the_cell's_moment_μB": 0, "highest_filled_orbital": {"eV": -0.11, "percent_on_the_guest": 0}, "lowest_empty_orbital": {"eV": 2.94, "percent_on_the_guest": 0}}}}, "HSE06": {"moments_and_shares": "Hirshfeld's and Voronoi's, in our DFT code", "by_charge": {"+1": {"nearest_atoms_Å": {"O": [2.07, 2.07, 2.12, 2.13, 2.23]}, "largest_move_of_a_host_atom_Å": 0.17, "the_cell's_moment_μB": 0, "highest_filled_orbital": {"eV": -0.11, "percent_on_the_guest": 0}, "lowest_empty_orbital": {"eV": 4.14, "percent_on_the_guest": 0}}}}, "DD-RSH-CAM": {"moments_and_shares": "Hirshfeld's and Voronoi's, in our DFT code", "by_charge": {"+1": {"nearest_atoms_Å": {"O": [2.05, 2.05, 2.12, 2.12, 2.23]}, "largest_move_of_a_host_atom_Å": 0.16, "the_cell's_moment_μB": 0, "highest_filled_orbital": {"eV": -0.11, "percent_on_the_guest": 0}, "lowest_empty_orbital": {"eV": 5.12, "percent_on_the_guest": 0}}}}}, "structure": {"host": {"relaxed_in": "r²SCAN", "relaxed_by": "our DFT code", "origin_choice": 2, "cell": {"a": 3.778, "c": 9.58}, "sites": [["Ti", "4a", 0, 0.75, 0.125], ["O", "8e", 0, 0.25, 0.0823]], "starting_structure": "a measured one from the Crystallography Open Database"}, "defect_in_r²SCAN": {"supercell_vectors_Å": [[0.0, 0.0, 9.58], [-7.555, 7.555, 0.0], [-9.444, -1.889, 4.79]], "the_16_nearest_atoms_from_the_guest_by_charge_Å": {"+1": [["O", 2.06, 0.0, 0.19], ["O", -2.06, 0.0, 0.18], ["O", 0.01, -1.86, 0.99], ["O", 0.0, 1.87, 0.99], ["O", 0.01, -0.01, -2.21], ["Ti", -1.99, 0.0, -1.87], ["Ti", 2.0, 0.01, -1.86], ["Ti", 1.95, 1.94, 0.59], ["Ti", -1.95, -1.95, 0.59], ["Ti", -1.98, 1.92, 0.61], ["Ti", 1.99, -1.93, 0.61], ["O", -1.83, -1.89, -1.39], ["O", -1.87, 1.87, -1.4], ["O", 1.87, 1.88, -1.39], ["O", 1.89, -1.88, -1.4], ["O", 0.02, 0.0, 3.37]]}}}, "notes": {"on all the methods": ["Charges from +1 to −1 were calculated, in a supercell of 72 atoms whose images lie 9.6 Å apart. There, at one mean-value k-point, away from Γ, VASP relaxed twelve defect structures with PBEsol, and then, with r²SCAN, the best at each charge that the defect held. A relaxation stops, often at its first step in the second functional, once it is predicted to gain under 4 meV more in the first or 8 meV in the second (16 after its first step), and that gain is counted. One that runs out of steps may have up to 50 meV left. The size correction (after Kumagai and Oba) uses a static permittivity of 27 to 58 by axis. Of the structures in PBEsol, 4 began from random places, at a charge of +1. Where PBEsol left other forms near the best there, the lowest few were relaxed in r²SCAN too. That stage found no clearly lower state that is counted.", "Only its likeliest places and some random ones were calculated, so a lower one may have been missed.", "A guest that takes a host atom's site, and leaves that atom between the others, can count as this defect too, but the search often misses such forms. The values aren't compared with those of the two as separate defects, which may cost less.", "Only the nearest neighbours are listed, so longer bonds may be left out.", "Every value leaves out spin–orbit coupling, which in r²SCAN hardly changes the host's gap.", "The host was relaxed with its symmetry kept. On a coarser k-mesh that both codes took, VASP's gap with the supercell's PAW files differs from our DFT code's in HSE06 by −0.082 eV (−2.3%), and in DD-RSH-CAM by −0.095 eV (−2.1%). The conduction-band bottom is set by our DFT code's gap, so depths below it from VASP's cells would change by as much against VASP's own.", "DD-RSH-CAM's share of exact exchange comes from the electronic permittivity in r²SCAN, and wasn't made self-consistent. Fitted to the screening in the random-phase approximation on r²SCAN's bands, its inverse range is 1.39 Å⁻¹.", "The search can still miss a lower structure. In 91 settled defects of a random sample, twelve further random starting structures at each charge that they held lowered the least energy at some Fermi level by over 0.1 eV in 11, in r²SCAN's first supercell. The median of those falls was 0.4 eV (17% of the gap), and the largest 1.9 eV. Counting unstable charges too, 27 of 424 states fell by over 0.1 eV. This record's values include no such further random structures.", "To scale any error here, 0.1 eV is 2.8% of this crystal's gap in HSE06. The tests and other runs of ours that the methods' notes cite mostly used earlier builds of the programs."], "on r²SCAN": ["Aligned by the mean electrostatic potential, HSE06's valence-band top lies 0.63 eV below r²SCAN's, and its conduction-band bottom 0.49 eV above r²SCAN's, whose gap is 2.51 eV with the supercell's settings. Unless it is said below, a deep level stays put while those edges move, so its depth changes by that edge's shift.", "With r²SCAN, VASP also relaxed the states that are stable or nearly so in a larger supercell, of 144 atoms whose images lie 12.2 Å apart, and corrected them likewise. That changed their energies by −0.03 eV at +1. The results include those changes, while the structures are the first cell's. Any other charge takes the change of the nearest one that was repeated. Counting from the valence-band top, the first cell alone gave (+1/0) shallow, under 0.01 eV from the conduction-band bottom by a hydrogen-like model.", "The level (+1/0) is shallow: no deeper state of its electron was found by a search that began in PBEsol, and a hydrogen-like model with a calculated band mass of 0.63 free-electron masses binds it by under 0.01 eV.", "At a charge of +1, it has 5 O at 2.07 to 2.21 Å.", "From its element at 0 K, whatever else that would form, it costs 1.44 eV less.", "O₂ is taken as no richer than at 1000 K and 1 bar, and all else is at 0 K. With the Fermi level less than 1.97 eV above the valence-band top its energy is below zero, so it would form until it had pushed the Fermi level back.", "In such a compound of Ti, HSE06's gap may be too wide as well as too narrow, and the levels' depths err with it. The edges' error also passes into the formation energies of charged states, and of those with a shallow or localised carrier.", "The chemical potentials rest on energies at 0 K in r²SCAN, by our DFT code, of the elements, the host and any competing phases, each relaxed within its symmetry and searched for lower magnetic states in small cells. Those phases were picked from lists of known and predicted crystals by earlier calculations and learned potentials' estimates, so one may have been missed. Unmeasured cells that seem to be only the host with a little of the guest weren't counted.", "The potentials depend on a compound of which our lists have no measured structure. If it isn't really so stable, the defect would usually cost less."], "on HSE06": ["Our DFT code then relaxed the perfect cell and two of the defect's structures in HSE06, on the same lattice. The perfect cell's atoms moved by up to 0.01 Å, which gained 0.06 eV, and the defect's structures were given the same moves beforehand. The valence-band top and the gap of 3.67 eV are HSE06's by our DFT code for the crystal's own cell, whose atoms were relaxed likewise, but on a k-mesh and with its symmetry kept. That widened the gap by 0.04 eV.", "At each structure's end our DFT code searched for a lower electronic state, with the net spin free. The atoms were held in that search, so it can miss a state that is lower only once they have moved. For the states that count it found none more than 0.03 eV lower.", "With r²SCAN, VASP also relaxed the states that are stable or nearly so in a larger supercell, of 144 atoms whose images lie 12.2 Å apart, and corrected them likewise. That changed their energies by −0.03 eV at +1. HSE06 wasn't run in that cell, and its energies at those charges are given the same changes. Any other charge takes the change of the nearest one that was repeated.", "As the Fermi level rises through the gap, the defect's charge goes from +1 to 0. (+1/0) is shallow: no deeper state of its electron was found, and a hydrogen-like model with a calculated band mass of 0.63 free-electron masses binds it by under 0.01 eV. No negative state was found to be stable in the gap.", "Counting from the valence-band top, the study from r²SCAN's energies, in HSE06's gap of 3.63 eV on r²SCAN's structure, has (+1/0) shallow, under 0.01 eV from the conduction-band bottom by a hydrogen-like model.", "At a charge of +1, it has 5 O at 2.07 to 2.23 Å.", "In HSE06 some of the charge is in a band at a charge of 0, so that state is left out.", "The defect's own relaxation in HSE06 gained 0.01 eV at +1.", "These further numbers aren't settled. A state at a charge of 0 isn't counted, since some of the charge is in a band. If it is counted, then by HSE06's own states, at +1 and 0, (+1/0) lies 0.27 eV inside the conduction band. The energy of so spread an electron depends on the cell. At its one k-point, the perfect crystal's lowest empty level lies 0.46 eV above the conduction-band bottom, and the electron gains up to 0.16 eV by exchange with itself.", "A shallow level's depth isn't the hybrid's own, since the model takes the mass and permittivity that the study in r²SCAN used. In such a compound of Ti, HSE06's gap may be too wide as well as too narrow, and the levels' depths err with it."], "on DD-RSH-CAM": ["Our DFT code then relaxed the perfect cell and two of the defect's structures in DD-RSH-CAM, on the same lattice. The perfect cell's atoms moved by up to 0.03 Å, which gained 0.21 eV, and the defect's structures were given the same moves beforehand. The valence-band top and the gap of 4.66 eV are DD-RSH-CAM's by our DFT code for the crystal's own cell, whose atoms were relaxed likewise, but on a k-mesh and with its symmetry kept. That widened the gap by 0.09 eV. DD-RSH-CAM's share of exact exchange falls from 100% at short range to 17% at long range, which is the inverse of the crystal's electronic permittivity, and is half way between at 0.3 Å. Where a band edge is made of d levels whose shell isn't full, DD-RSH-CAM's gap can be far too wide: by 1 to 3 eV in the monoxides from MnO to NiO (Liu et al., 2020, J. Phys.: Condens. Matter 32, 015502). In our tests it is 0.7 eV too wide in TiO₂, whose shell is empty, and in LiCoO₂, whose cobalt has no moment, it is 6.5 eV where HSE06 gives 4.2.", "At each structure's end our DFT code searched for a lower electronic state, with the net spin free. The atoms were held in that search, so it can miss a state that is lower only once they have moved. For the states that count it found none more than 0.03 eV lower.", "With r²SCAN, VASP also relaxed the states that are stable or nearly so in a larger supercell, of 144 atoms whose images lie 12.2 Å apart, and corrected them likewise. That changed their energies by −0.03 eV at +1. DD-RSH-CAM wasn't run in that cell, and its energies at those charges are given the same changes. Any other charge takes the change of the nearest one that was repeated.", "As the Fermi level rises through the gap, the defect's charge goes from +1 to 0. (+1/0) is shallow: no deeper state of its electron was found, and a hydrogen-like model with a calculated band mass of 0.63 free-electron masses binds it by under 0.01 eV. No negative state was found to be stable in the gap.", "Counting from the valence-band top, the study from r²SCAN's energies, in HSE06's gap of 3.6 eV, has (+1/0) shallow, under 0.01 eV from the conduction-band bottom by a hydrogen-like model.", "At a charge of +1, it has 5 O at 2.05 to 2.23 Å.", "In DD-RSH-CAM some of the charge is in a band at a charge of 0, so that state is left out.", "The defect's own relaxation in DD-RSH-CAM gained 0.03 eV at +1.", "These further numbers aren't settled. A state at a charge of 0 isn't counted, since some of the charge is in a band. If it is counted, then by DD-RSH-CAM's own states, at +1 and 0, (+1/0) lies 0.05 eV inside the conduction band. The energy of so spread an electron depends on the cell. At its one k-point, the perfect crystal's lowest empty level lies 0.45 eV above the conduction-band bottom, and the electron gains up to 0.32 eV by exchange with itself.", "A shallow level's depth isn't the hybrid's own, since the model takes the mass and permittivity that the study in r²SCAN used."]}, "run_times": ["HSE06 single point, with a search for lower states, in our DFT code (72 atoms): 20 s on one H200.", "HSE06 relaxation, with a search for lower states, in our DFT code, 3 runs (72 to 73 atoms): 10 to 35 s each on one H200.", "HSE06 band edges of the host in our DFT code (6 atoms): 8 s on 16 vCPUs (AMD EPYC).", "HSE06 relaxation of the host's own cell in our DFT code (6 atoms): 70 s on 8 vCPUs (Intel Xeon).", "HSE06 band edges of the host in our DFT code (6 atoms): 18 s on 8 vCPUs (AMD EPYC).", "DD-RSH-CAM single point, with a search for lower states, in our DFT code (72 atoms): 23 s on one H200.", "DD-RSH-CAM relaxation, with a search for lower states, in our DFT code, 3 runs (72 to 73 atoms): 13 to 54 s each on one H200.", "DD-RSH-CAM band edges of the host in our DFT code (6 atoms): 13 s on 16 vCPUs (AMD EPYC).", "DD-RSH-CAM relaxation of the host's own cell in our DFT code (6 atoms): 35 s on 8 vCPUs (AMD EPYC).", "DD-RSH-CAM band edges of the host in our DFT code (6 atoms): 32 s on 8 vCPUs (AMD EPYC).", "HSE06 single point of a reference in our DFT code (1 atoms): 18 s on 8 vCPUs (AMD EPYC).", "r²SCAN single point, with a search for lower states, in our DFT code, 2 runs (72 to 73 atoms): 31 to 45 s each on 8 vCPUs (AMD EPYC).", "r²SCAN single point of a reference in our DFT code (1 atoms): 4 s on 8 vCPUs (AMD EPYC)."]}